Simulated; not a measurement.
{"formula": "Ta2FeCo", "space_group": "Amm2", "property": "magnetocrystalline anisotropy and orbital moments", "method": {"name": "r²SCAN with spin–orbit coupling, in the projected form, by second variation, summed by tetrahedra", "program": "dft", "known_error": "On 20 ferromagnetic metals in our tests, given their measured structures and orders, it had the measured easy direction for 16 and the anisotropy constant within a factor of two for 10, but another order can reverse its sign. r²SCAN has no unique form for spins that can tilt. On 60 random magnets with small cells, in the DFT code but with smearing, older PAW data and coarser k-meshes, the spin–orbit part in its multicollinear form, which we trust less, differed from the projected form's by a median of 21%, and had the other sign for 6. In the projected form, second variation came within 10% of self-consistent runs for 56 of the 58 of those that had both."}, "notes": ["In the calculated order, spins are opposed in all of the Co–Fe pairs at 2.63 Å and in none of the Co–Co pairs at 2.98 Å. The real crystal's pattern can be another.", "With so heavy an element, second variation can be a third off a self-consistent result.", "The anisotropy is for 0 K, and includes the dipolar energy. We haven't tested the orbital moments against measurements.", "An element's sites are numbered as they come in the structure.", "The remaining notes are on the crystal's structure and ground state.", "r²SCAN puts the magnetic metals Cr, Fe and Co too low in energy beside many of their compounds, so one that has been made can seem unstable, most of all where that element is among its competing phases.", "r²SCAN can give a metal moments that are too large, or that the real one lacks, and can choose the wrong order."], "values": {"anisotropy_constant_MJ_per_m3": 0.59, "anisotropy_energy_meV_per_magnetic_atom": 0.1, "easy_axis": "a", "hard_axis": "c", "direction_is_clear_of_the_k_point_error": true, "orbital_moments_μB": {"spins along a": {"Ta1": 0.004, "Ta2": -0.013, "Fe": 0.037, "Co": 0.042}, "spins along b": {"Ta1": 0.001, "Ta2": -0.004, "Fe": 0.028, "Co": 0.04}}}, "structure": {"cell": {"a": 3.998, "b": 2.983, "c": 9.481}, "sites": [["Ta", "2a", 0, 0, 0], ["Ta", "2b", 0.5, 0, 0.2834], ["Fe", "2a", 0, 0, 0.7331], ["Co", "2b", 0.5, 0, 0.5528]], "relaxed_in": "r²SCAN", "starting_structure": "a calculated one from the Alexandria database"}, "ground_state": {"method": "r²SCAN", "program": "dft", "energy_above_hull_meV_per_atom": 149, "magnetic_order": "ferrimagnetic", "kind_of_order_is_decided_in_this_method": false}, "notes_on_the_results": {"notes": ["Spin–orbit coupling is added to the collinear state by second variation. In r²SCAN the spin moments within atomic spheres are Ta1 −0.04, Ta2 0.10, Fe −0.74, Co 0.74 μB. The magnetic atoms are taken to be those of Fe and Co.", "The easiest direction is a. Spins along b cost 0.103 meV per magnetic atom more, and along c, the hardest, 0.143. The barrier between the first two is K = 0.59 MJ/m³, to within about 0.18 from the k-points and how they are summed.", "In meV per magnetic atom, the energy along b less that along a is made of +0.117 from spin–orbit coupling in second variation with smearing, −0.008 from removing the smearing and −0.005 from the dipolar fields between the atoms (without a sample's shape). Half the change in each element's spin–orbit energy is Ta +0.113, Fe +0.020, Co −0.039. That splits what two elements cause together equally between them, and would add up to the first part if second order were exact.", "Orbital moments are means over a site's atoms, projected on orthogonalised (Löwdin) atomic orbitals, in second variation, and positive where parallel to the atom's spin.", "The dipolar part is summed over the spin density of the run without spin–orbit coupling. It leaves out each atom's field on itself, taking an atom to be all the points that lie nearest to it. With touching spheres as the atoms, it would be −0.004 meV per magnetic atom, in place of −0.005.", "In its projected form, r²SCAN sees the spin density only along the direction that is being tested, so a tilt of the spins away from that direction has no exchange field.", "The moments in this calculation differ from the ground state's by up to 0.15 μB, so it may be in another electronic state, with another anisotropy.", "The finest k-mesh has 20,250 points. The directions' energies are summed on it by tetrahedra, which have no smearing but converge more slowly with the k-mesh. The density, the spin and orbital moments and the elements' shares have a Gaussian smearing of 0.1 eV. The PAW data and the cutoff, of 561 eV, are the defaults of the DFT code."]}, "run_times": {"this_property": ["r²SCAN single point (4 atoms, 750 k-points, spin-polarised): 34 s on 4 vCPUs (Intel Xeon).", "NumPy and SciPy, dipolar sum over the spin density: 1 s on 4 vCPUs (Intel Xeon).", "r²SCAN single point with force-theorem magnetic anisotropy, continued from the converged state, 2 runs (4 atoms, 750 k-points, spin-polarised): 4.1 min (6,000-point k-mesh for the non-self-consistent bands) and 12 min (20,250-point k-mesh for the non-self-consistent bands) on 4 vCPUs (Intel Xeon).", "Together these used 65 vCPU-minutes."]}}